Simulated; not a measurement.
{"formula": "Cs2Ni(SO4)2·6H2O", "space_group": "P2_1/c", "property": "magnetic ground state among collinear orders", "method": {"name": "r²SCAN+U (U = 2.4 eV on Ni)", "program": "dft", "known_error": "On oxides and halides with a U in our tests, it told rightly whether a magnet has a net moment or is an antiferromagnet in 158 of 184, missed measured ordered moments by 0.3 μB on average, and gave an order to 10 of 11 that really have none. Its competing phases and elements may have used any of our builds. Put on one zero, their energies agreed within 0.13 meV per atom in nine of ten, but about one magnetic run in fifty ended in another state."}, "notes": ["The moments are spins alone, and a site's is that within a sphere whose radius is about 0.4 of its atom's shortest bond.", "In our tests on oxides of divalent Mn or Ni, the gap in r²SCAN with a U was mostly too narrow, by up to 1.8 eV."], "caution": "Some of these results are doubtful; see the notes after them.", "structure": {"cell": {"a": 6.362, "b": 12.744, "c": 9.227, "beta": 106.93}, "sites": [["Cs", "4e", 0.3543, 0.1452, 0.6302], ["Ni", "2a", 0, 0, 0], ["H", "4e", 0.0152, 0.6809, 0.6493], ["H", "4e", 0.0737, 0.5942, 0.7745], ["H", "4e", 0.0844, 0.1283, 0.2344], ["H", "4e", 0.3079, 0.6383, 0.5234], ["H", "4e", 0.3145, 0.0977, 0.2076], ["H", "4e", 0.3331, 0.558, 0.404], ["S", "4e", 0.259, 0.6457, 0.1039], ["O", "4e", 0.0119, 0.1071, 0.8312], ["O", "4e", 0.0588, 0.6825, 0.1415], ["O", "4e", 0.1579, 0.1113, 0.1577], ["O", "4e", 0.1978, 0.5784, 0.9677], ["O", "4e", 0.2943, 0.563, 0.499], ["O", "4e", 0.3865, 0.7375, 0.0789], ["O", "4e", 0.3986, 0.5836, 0.2332]], "relaxed_in": "r²SCAN+U (U = 2.4 eV on Ni)", "starting_structure": "a calculated one from the Materials Project"}, "values": {"magnetic_order": "ferromagnetic", "kind_of_order_is_decided_in_this_method": false, "net_moment_μB_per_formula_unit": 2.0, "magnetisation_T": 0.065, "site_moments_μB": {"Ni": 1.74}}, "ground_state": {"method": "r²SCAN+U", "program": "dft", "energy_above_hull_meV_per_atom": 0}, "notes_on_the_results": {"notes": ["The lowest orders that were compared lie within 1 meV per magnetic atom of each other, so in this method the crystal would order only below about 10 K, if at all, unless other pairs of spins couple more strongly.", "The magnetic order is undecided, since the lowest states are too close to rank with confidence. One of them has opposed spins and no net moment, and the values are for another.", "This is the lowest state found from seven collinear starts. With the full k-points, and relaxed only where that promised a gain, the best other state, in which the share of Ni–Ni pairs that are opposed is none at 6.36 Å and all at 7.87 Å, lies within 0.1 meV per Ni of it."]}}